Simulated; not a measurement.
{"material": "amorphous Ta₅₀Nb₃₅La₁₅ oxide", "nominal_atomic_percent": {"La": 4.48, "Nb": 10.45, "O": 70.15, "Ta": 14.93}, "how_its_cells_were_made": "The learned potential PET-MAD-S 1.6 cooled 6 melts of about 100 atoms (starting temperature 3900 to 4500 K) at 86 to 99 K/ps, with its pressure corrected to DFT's, to 45% of their starting temperature, and then to 300 K in a few ps. VASP, in r²SCAN+rVV10 without spin, then relaxed each glass's atoms and volume at 0 K. Springs kept the hot anions from pairing. So fast a quench leaves more disorder than a real glass has, and the composition may really crystallise or unmix.", "cell": "Number 3 of 6. One cell's values scatter about the glass's.", "atoms_in_the_cell": {"La": 5, "Nb": 10, "O": 70, "Ta": 15}, "structure": {"method": "A learned potential's quench, last relaxed in r²SCAN+rVV10 by our DFT code.", "cubic_cell_side_angstrom": 11.388, "positions_angstrom": {"La": [[7.66, 4.66, 9.8], [0.63, 4.15, 4.28], [10.61, 5.27, 0.88], [1.25, 10.89, 6.47], [6.67, 6.83, 1.96]], "Nb": [[10.85, 10.24, 10.49], [3.89, 9.86, 1.86], [0.25, 10.56, 2.57], [1.34, 7.15, 9.63], [4.57, 7.62, 10.54], [6.69, 1.01, 8.51], [5.03, 9.34, 7.81], [9.62, 7.59, 9.04], [10.47, 2.4, 9.3], [9.62, 1.88, 2.89]], "O": [[8.94, 6.7, 10.47], [5.74, 0.08, 5.04], [9.55, 4.32, 5.77], [10.28, 10.07, 0.78], [6.72, 4.74, 3.46], [11.35, 7.28, 8.12], [5.29, 10.77, 2.57], [9.34, 9.58, 9.1], [4.1, 2.82, 9.73], [11.14, 8.2, 10.36], [7.65, 2.32, 5.41], [10.39, 10.2, 6.5], [7.2, 8.92, 2.88], [8.38, 0.22, 3.31], [7.42, 2.26, 9.55], [10.59, 7.05, 5.57], [4.64, 4.44, 1.82], [4.99, 6.71, 3.91], [7.3, 4.69, 0.81], [1.08, 9.88, 8.75], [6.14, 6.84, 10.92], [0.76, 11.21, 4.16], [9.17, 5.84, 8.12], [6.67, 10.27, 7.96], [2.02, 8.55, 5.92], [3.53, 8.86, 3.53], [2.79, 0.8, 9.59], [2.13, 6.34, 4.8], [1.92, 10.05, 1.99], [5.68, 4.83, 8.57], [10.89, 0.89, 1.98], [7.09, 5.54, 6.28], [4.58, 8.29, 1.04], [5.07, 7.52, 8.48], [7.82, 9.86, 5.41], [2.31, 6.82, 7.92], [5.58, 1.79, 7.25], [3.49, 6.13, 10.0], [0.72, 4.98, 6.49], [11.16, 6.12, 3.14], [8.57, 8.02, 7.3], [10.24, 0.68, 9.94], [8.35, 6.87, 4.49], [2.93, 2.07, 0.84], [8.06, 2.42, 2.0], [4.93, 3.69, 5.4], [9.92, 3.58, 10.62], [5.7, 2.21, 0.58], [10.66, 9.1, 3.31], [3.43, 10.32, 7.85], [8.39, 0.66, 7.35], [5.54, 0.4, 9.86], [0.92, 2.86, 9.25], [4.8, 8.76, 6.05], [10.28, 2.02, 4.7], [2.57, 3.05, 3.65], [1.15, 10.8, 11.03], [2.45, 8.4, 10.64], [5.72, 2.23, 3.37], [4.55, 9.44, 9.83], [4.38, 6.19, 6.26], [10.39, 3.54, 2.54], [10.89, 1.63, 7.28], [9.16, 3.26, 8.1], [3.04, 4.18, 7.74], [0.78, 5.7, 10.44], [9.09, 6.97, 1.84], [1.51, 4.64, 1.69], [2.43, 1.52, 6.95], [3.72, 10.94, 0.24]], "Ta": [[9.87, 7.39, 3.47], [5.74, 5.29, 5.0], [4.31, 1.42, 10.98], [0.99, 6.77, 6.39], [2.96, 3.58, 1.95], [9.39, 2.35, 6.42], [3.53, 7.71, 4.95], [4.15, 5.65, 8.12], [5.85, 1.94, 5.22], [6.43, 3.4, 1.9], [7.0, 10.5, 3.79], [8.7, 10.0, 7.07], [8.94, 6.05, 6.23], [2.6, 2.49, 8.47], [2.61, 10.29, 9.79]]}}, "density": {"method": "The volume that VASP's r²SCAN+rVV10 gave after the learned potential's quench.", "known_error": "It was 4% from the measured density (root mean square) in 45 oxide glasses and dense films.", "g_per_cm3": 6.14}, "thermal_conductivity": {"method": "Calculated by the harmonic theory of Allen and Feldman, in r²SCAN+rVV10 without spin, by our plane-wave PAW DFT code. That relaxed the cell's atoms again at its volume, to 0.003 eV/Å, and found its force constants by perturbation theory, at 500 eV and Γ. They were interpolated to 4×4×4 wavevectors, with the long-ranged forces of the Born charges. A mode's diffusivity sums its couplings to the others by the heat flux, and we gave that sum's delta function a Gaussian's standard deviation of 1 meV, which is four spacings of the lower half of the modes. The modes have Bose–Einstein statistics, and the structure is frozen at every temperature. Anharmonicity, the long free paths of sound waves, any electrons' heat and a film's interfaces are left out.", "known_error": "It usually reads low, and it failed its check on films. For about 55 bulk oxide glasses at room temperature, it gave a median 0.8 of the measured value, and 0.65 to 1.1 for eight in ten. About a quarter of those were measured as diffusivities, which we multiplied by our own heat capacities. For 19 oxide and nitride films the median was 0.8 too, but that range was 0.5 to 1.6, and it predicted the changes between one laboratory's films no better than assuming none. In–Zn and In–Ga–Zn oxides read 0.45 to 0.75, and no oxide of Hf or Zr could be checked. Other temperatures are nearly unchecked, and the cold values can be much lower still, as Si₃N₄'s was at 100 K.", "at_300_k_w_per_m_k": 0.609, "along_x_y_and_z_at_300_k_w_per_m_k": [0.592, 0.615, 0.622], "by_temperature_w_per_m_k": {"100 K": 0.339, "150 K": 0.444, "200 K": 0.517, "250 K": 0.57, "300 K": 0.609, "400 K": 0.662, "500 K": 0.692, "600 K": 0.712}}, "dielectric_response": {"method": "Perturbation theory in r²SCAN+rVV10 by our DFT code, on a shifted 2×2×2 mesh, with the ions' part from the harmonic modes at Γ. One soft mode can dominate that part in a cell.", "known_error": "These weren't themselves checked against measurements. In 356 oxide cells both constants were a median 2% above those of a method in VASP, whose static constant erred by about 25% against measured oxides. That one was 1.6 to 1.8 times too high for five of nine films with much La or Zr, and only 0.4 to 0.6 of the four highest measured constants, those of Nb₂O₅, SrTa₂O₆, LaLuO₃ and a bismuth borate.", "electronic_dielectric_constant": 4.11, "static_dielectric_constant": 17.9, "mean_born_charges_e": {"La": 4.71, "Nb": 5.51, "O": -2.38, "Ta": 5.87}}, "run_times": ["r²SCAN+rVV10 relaxation, perturbation theory with a field and Allen–Feldman sums in our DFT code (100 atoms): 651 s on 16 vCPUs (AMD EPYC)."]}